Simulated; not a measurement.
{"formula": "Cu5SnP", "space_group": "P4/mmm", "property": "Bader charges", "method": {"name": "r²SCAN, with Bader's analysis of the density", "program": "our DFT code", "known_error": "In our tests on over 100 crystals, our DFT code's and VASP's mean charges of an element differed by 0.01 e in the median, and by about 0.3 e at most, in perchlorates, where our DFT code's match a calculation with all the electrons."}, "notes": ["Sites are numbered by element in the order of the structure's list, and are given only where an element's atoms differ by 0.05 e or more.", "A Bader charge is not an oxidation state: in a salt it's usually smaller, and in an alloy it also counts how the atoms share the space.", "Our own script averages the atoms' charges, and gives any maximum of the density on a bond between two like atoms of a non-metal or metalloid to those atoms.", "Electrons between the atoms, as in an electride, count as an atom's unless the density has a maximum there.", "The values leave out spin–orbit coupling.", "The remaining notes are on the crystal's structure and ground state.", "r²SCAN puts grey tin, the reference for Sn, about 0.1 eV per atom too far below white tin, the metal (against the real difference in Mehl et al., arXiv:2010.07168). So a metal's formation energy can be about 0.1 eV too high for each Sn atom, as our fit to measured intermetallics also finds, with a wide scatter. That changes its energy above the hull only where elemental Sn is a competing phase."], "structure": {"cell": {"a": 3.926, "c": 6.275}, "sites": [["Cu", "1a", 0, 0, 0], ["Cu", "4i", 0, 0.5, 0.2944], ["Sn", "1c", 0.5, 0.5, 0], ["P", "1b", 0, 0, 0.5]], "relaxed_in": "r²SCAN", "starting_structure": "a calculated one from the Open Quantum Materials Database"}, "values": {"mean_charges_e": {"Cu": 0.11, "Sn": 0.11, "P": -0.68}, "charges_of_unlike_sites_e": {"Cu1": 0.04, "Cu2": 0.13}, "mean_basin_volumes_Å3": {"Cu": 12.5, "Sn": 18.6, "P": 15.7}}, "ground_state": {"method": "r²SCAN", "program": "our DFT code", "energy_above_hull_meV_per_atom": 43, "magnetic_order": "none"}, "run_times": {"this_property": ["Our DFT code, r²SCAN single point with Bader charges (7 atoms, 968 k-points): 22 s on 4 vCPUs (AMD EPYC)."]}}